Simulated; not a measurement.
{"formula": "Ca7H12I2", "space_group": "P-6", "property": "band gap", "method": {"name": "HSE06, without phonons or spin–orbit coupling, but for the values that name the coupling", "program": "dft"}, "notes": ["The change that spin–orbit coupling makes to the gap is from HSE06 made self-consistent with it."], "structure": {"cell": {"a": 9.623, "c": 3.83}, "sites": [["Ca", "1a", 0, 0, 0], ["Ca", "3j", 0.3982, 0.0837, 0], ["Ca", "3k", 0.0947, 0.7171, 0.5], ["H", "3j", 0.1206, 0.2682, 0], ["H", "3j", 0.4178, 0.3598, 0], ["H", "3k", 0.0481, 0.4347, 0.5], ["H", "3k", 0.2079, 0.1056, 0.5], ["I", "1c", "1/3", "2/3", 0], ["I", "1f", "2/3", "1/3", 0.5]], "relaxed_in": "r²SCAN", "starting_structure": "a guess, made by putting other elements into another crystal's structure, and relaxing or resizing it with learned potentials"}, "values": {"band_gap_eV": 4.19, "gap_type": "indirect", "valence_top_at": "M", "conduction_bottom_at": "H", "least_direct_gap_eV": 4.57, "least_direct_gap_at": "M", "band_gap_with_spin_orbit_eV": 4.13, "least_direct_gap_with_spin_orbit_eV": 4.52}, "ground_state": {"method": "r²SCAN", "program": "dft", "energy_above_hull_meV_per_atom": 47, "band_gap_eV": 3.68, "band_gap_with_spin_orbit_eV": 3.64, "magnetic_order": "none"}, "notes_on_the_results": {"on_the_method": {"known_error": "In our tests on ten ionic halides to which it gave 4 to 6 eV, HSE06 was 1.1 to 2.6 eV narrower than the measured band gap."}}, "run_times": {"this_property": ["HSE06 single point with band energies, 2 runs (21 atoms, 20 k-points): 13 s (bands at 2 k-points) and 36 s (bands at 5 k-points) on 16 vCPUs.", "HSE06+SOC single point with band energies (21 atoms, 20 k-points, bands at 2 k-points): 98 s on 16 vCPUs (AMD EPYC).", "Together these used 39 vCPU-minutes."]}}